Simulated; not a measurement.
{"step": "Ti(N(CH3)2)3(Cp)* + H* → Ti(N(CH3)2)2(Cp)* + HN(CH3)2*", "abbreviations": {"Cp": "cyclopentadienyl, C5H5"}, "face": "TiN(100)", "about": "Part of a network of reactions for the thermal atomic layer deposition of TiN on itself. The slab was cut from the crystal at rev-vdW-DF2's lattice (a = 4.230 Å), and is 6.4 Å thick, with its lowest 50% of atoms held and N and Ti outermost. In rev-vdW-DF2 it had the lowest surface energy of 6 endings with the film's own formula, of 6 low-index faces that aren't polar, each in its smallest cell. In rev-vdW-DF2's tests of this slab with Cl, CO and an adatom, a finer k-mesh than the energies' moved an energy of adsorption by up to 0.03 eV (1.4%), a wider cell (where the site was the same) by 0.010 eV (0.5%), and more held layers by 0.12 eV (6.2%), where the percentages are of those energies' mean size. Its low work function can bring the program's warning of density in the vacuum, but 7.5 Å more vacuum moved the energies of NH₃, NH₂ and Br by under 0.001 eV (0.1% of their binding). Vibrations are taken on a rigid slab, so by the reduced mass the stretch of a bond to one of its N, other than H's, can be a quarter or more too low.", "method": "Plane-wave PAW DFT in our DFT code. rev-vdW-DF2 made the structures and vibrations, from starts that learned potentials proposed, and r²SCAN+rVV10, optB88-vdW and RPBE are single points on those structures. optB88-vdW is close kin to rev-vdW-DF2, so their agreement shows little, and RPBE has no dispersion, so it binds large fragments too weakly. A star marks what is adsorbed. Each fragment is alone in its cell on a clean face, where a film that grows is crowded and rough. Energies are electronic, with no zero-point energy unless they say so. The slab is Ti60N60, with its lowest 60 atoms held, in a cell of 1.34 nm² by 27.5 Å, with a dipole correction. Its k-mesh is 2×2 shifted for structures and 2×2 shifted for energies, which are extrapolated from a Gaussian smearing of 0.2 eV. Each energy had a search for lower electronic states. rev-vdW-DF2's also tested for a magnet, and the other methods have spin only where it found one. Wavenumbers are with the slab held still, so by the reduced mass the stretch of a bond to one of its atoms is too low, by up to about half where that atom is much the lighter. Reactants and products are each at their lowest found, and apart, from runs that aren't among those timed here. For a metal complex that any cycle doses, a whole silane, H2, O2, O3 and N2O, that is only among the forms in which it lands from the gas. Atoms count as bonded within 1.22 times the sum of their covalent radii plus 0.1 Å, and hollows of different stacking aren't told apart.", "search": "The learned potential PET-MAD began 36 scans and 80 guesses with the bonds half made, and refined the lowest. Another learned potential climbed from 32 copies of the lowest tops. DFT tried 3 of the lowest paths, and a lower one may exist. Moves between sites and conformers are taken to be faster than the step. One calculator jumped between all these structures, which is the likely cause of any warning on its trajectory's energy.", "known_errors": ["Against 15 barriers of small molecules on Ru, Rh, Ir and NiAl, derived from measurements (three are those of functionals that match molecular beams, one of them RPBE), the mean absolute error was 0.41 eV (46% of the mean size) in rev-vdW-DF2, 0.50 (55%) in r²SCAN+rVV10, 0.35 (39%) in optB88-vdW and 0.16 (18%) in RPBE. On average rev-vdW-DF2 put the 7 from the gas 0.56 eV (77%) too low, the 5 splittings on the surface 0.29 eV (31%) too low and the 3 recombinations 0.28 eV (22%) too high. In rev-vdW-DF2, 29 differences between them of over 0.2 eV (0.87 on average) were 58% off, and 86% had the right sign. So rev-vdW-DF2 missed our pass mark (0.2 eV and 25%, with differences under 50% off and 85% right in sign). RPBE met it. Trends between faces are barely tested. No measured case had a halogen, a precursor or a large ligand, or was on Mo or a silicide.", "In all 26 whole reactions that were checked against tabulated enthalpies (of metal halides, carbonyls and RuO₄), all four methods put the way from the gaseous precursor to the film too far uphill, by a mean 1.6 to 1.9 eV a molecule (47% to 57% of the mean size). Their spread doesn't show this error, and how it's shared among the steps is unknown.", "A random 162 steps were searched again on PET-MAD alone, about three times as hard and from another seed. In rev-vdW-DF2 its top was over 0.1 eV lower (about 14% of a typical barrier) in 24, and that much higher in 11. Only 10 of the lower ones were converged saddles that lead to the products, and those were at most 0.5 eV lower.", "As a test of the program alone, VASP made r²SCAN+rVV10 single points on the same structures for 1099 steps of smaller fragments without spin. Its barriers differed from our DFT code's by a mean 0.004 eV (0.6% of their mean size), and by at most 0.03."], "outcome": "The top is a saddle that was converged on DFT's forces, with a negative curvature along its mode. DFT relaxations from its two sides gave the structures before and after it. Those could stop at 0.05 eV/Å, so either may be a shelf and no true minimum.", "reaction_energy_eV": {"rev-vdW-DF2": -2.01, "r²SCAN+rVV10": -1.64, "optB88-vdW": -1.83, "RPBE": -2.0, "range": "0.37 eV, 20% of their mean size (0.37 eV without RPBE)", "signs": "agree"}, "in_rev-vdW-DF2": {"apart": {"Ti(N(CH3)2)3(Cp)*": "Ti to 1 Ti; N to 1 Ti (×3)", "H*": "H to 1 Ti", "Ti(N(CH3)2)2(Cp)*": "Ti to 1 N and 4 Ti; N to 1 Ti (×2)", "HN(CH3)2*": "N to 1 Ti"}, "along_the_path": {"before": {"eV_against_the_top_on_the_structures_mesh": -0.53, "parting_Ti1–N6_Å": 2.19, "forming_N6–H39_Å": 2.74, "bonded": "N to 1 Ti (×2); H to 1 N"}, "top": {"eV_against_the_top_on_the_structures_mesh": 0.0, "parting_Ti1–N6_Å": 2.24, "forming_N6–H39_Å": 1.46, "bonded": "N to 1 Ti; H to 1 N"}, "after": {"eV_against_the_top_on_the_structures_mesh": -2.0, "parting_Ti1–N6_Å": 4.67, "forming_N6–H39_Å": 1.03, "bonded": "Ti to 1 N and 4 Ti; N to 1 Ti; H to 1 Ti"}}, "at_the_top": {"bonds_to_the_slab_Å": {"N15–Ti(s)": [2.32], "H39–N(s)": [1.21]}, "own_bonds_Å": {"Ti1–N6": 2.24, "C2–N6": 1.47, "N6–C7": 1.46, "Ti1–N15": 2.25, "C11–N15": 1.48, "N15–C16": 1.47, "Ti1–N24": 1.99, "C20–N24": 1.46, "N24–C25": 1.46, "Ti1–C29": 2.44, "Ti1–C31": 2.39, "C29–C31": 1.42, "Ti1–C33": 2.46, "C31–C33": 1.42, "Ti1–C35": 2.56, "C33–C35": 1.42, "Ti1–C37": 2.54, "C29–C37": 1.41, "C35–C37": 1.41}, "bader_charge_e": -0.09, "bader_charges_e": {"Ti1": 1.74, "C2": 0.31, "N6": -1.1, "C7": 0.32, "C11": 0.3, "N15": -1.14, "C16": 0.29, "C20": 0.34, "N24": -1.06, "C25": 0.33, "C29": -0.13, "C31": -0.15, "C33": -0.15, "C35": -0.16, "C37": -0.12}, "work_function_eV": {"clean": 3.18, "with_it": 2.82}, "d_band_centre_of_the_bonded_atoms_when_clean_eV": 0.79, "moment_of_the_cell_μB": 0.76, "largest_move_of_a_slab_atom_Å": 0.18, "structure_Å": "Ti1 0.00 0.00 3.26; C2 -0.53 -3.19 3.09; H3 -1.59 -3.00 2.86; H4 -0.42 -3.36 4.18; H5 -0.26 -4.15 2.60; N6 0.34 -2.11 2.61; C7 1.71 -2.57 2.90; H8 1.85 -2.76 3.97; H9 2.46 -1.85 2.55; H10 1.92 -3.53 2.37; C11 0.19 3.14 2.75; H12 0.26 3.30 3.84; H13 -0.86 3.16 2.44; H14 0.72 4.00 2.27; N15 0.84 1.88 2.34; C16 2.26 2.08 2.70; H17 2.88 1.25 2.35; H18 2.39 2.21 3.79; H19 2.64 3.02 2.23; C20 0.97 -0.67 6.13; H21 -0.07 -0.95 6.27; H22 1.59 -1.55 6.41; H23 1.22 0.13 6.85; N24 1.28 -0.27 4.75; C25 2.74 -0.23 4.67; H26 3.18 -1.17 5.05; H27 3.09 -0.11 3.64; H28 3.16 0.59 5.28; C29 -1.61 0.50 5.03; H30 -1.24 0.72 6.03; C31 -1.90 -0.78 4.49; H32 -1.78 -1.73 5.00; C33 -2.39 -0.58 3.17; H34 -2.75 -1.35 2.49; C35 -2.41 0.81 2.91; H36 -2.87 1.31 2.06; C37 -1.92 1.47 4.06; H38 -1.84 2.54 4.20; H39 0.30 -2.52 1.20; Ti(s) 0.69 1.74 0.03; N(s) 0.34 -2.96 0.08"}}, "notes": ["Ti(N(CH3)2)3(Cp)* is taken as it lands from the gas, with no full bond from its Ti to the slab. A form with one may be much lower, and may be the one in which it lands on another face.", "Whatever has over nine atoms other than H is in a wider cell than the rest. Each energy is taken against its own cell's clean slab."], "run_times": ["a search for a fragment's poses with the learned potential PET-MAD (158 atoms): 1,359 s on 16 vCPUs (AMD EPYC).", "a search for a step's saddles with the learned potential PET-MAD (159 atoms): 7,590 s on 16 vCPUs (AMD EPYC).", "rev-vdW-DF2 search for a saddle and its ends in our DFT code, with the learned potential PET-MAD choosing the steps (159 atoms): 17,948 s on 16 vCPUs (Intel Xeon).", "rev-vdW-DF2 relaxation of a slab in our DFT code (120 atoms): 53 s on 16 vCPUs (AMD EPYC).", "rev-vdW-DF2 single point on a slab in our DFT code, with a search for lower electronic states, 3 runs (120 to 159 atoms): 42 to 694 s each on 16 vCPUs (AMD EPYC).", "r²SCAN+rVV10 single point on a slab in our DFT code, with a search for lower electronic states, 2 runs (120 to 159 atoms): 413 to 637 s each on 16 vCPUs (AMD EPYC, Intel Xeon).", "optB88-vdW single point on a slab in our DFT code, with a search for lower electronic states, 2 runs (120 to 159 atoms): 58 to 539 s each on 16 vCPUs (AMD EPYC).", "RPBE single point on a slab in our DFT code, with a search for lower electronic states, 2 runs (120 to 159 atoms): 42 to 1,368 s each on 16 vCPUs (AMD EPYC, Intel Xeon).", "searches for saddles and their ends with a learned potential, and not DFT (159 atoms): 32 s on one shared H100.", "rev-vdW-DF2 force constants of an adsorbate by finite differences in our DFT code, 7 runs (159 atoms): 1,807 to 6,321 s each on 16 vCPUs (AMD EPYC, Intel Xeon)."]}